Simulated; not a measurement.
{"formula": "LaCoPO", "space_group": "P4/nmm", "property": "phonon-limited electrical resistivity", "method": {"name": "Harmonic phonons and their coupling to each spin's electrons by linear response in PBEsol, without spin–orbit coupling, and then the Boltzmann equation with the spins held in the ground state's order, whose result our own script scales to the converged plasma energies", "program": "dft", "known_error": "It leaves out magnons and disorder of the spins, and in our tests it gave 0.24 to 0.79 times the measured resistivities of seven magnets that are ordered at 300 K, and Fe's current a polarisation of 21%, against 77% measured in a film (arXiv:2412.20531). Those tests had a wider smearing, of Methfessel and Paxton's kind, than this run, whose Gaussian of 0.05 eV we haven't tested against measurements."}, "notes": ["The mesh of phonons stands for a supercell 11 Å wide.", "The resistivity that is given without an axis is the inverse of the conductivity's mean over directions, any mean free path is a mean too, and each plasma energy a root mean square.", "Magnons and disorder of the spins are left out. They add to the resistivity and mix the two spins' currents, the more so the nearer the ordering temperature is, which isn't calculated here.", "A magnet's phonons are interpolated plainly, with no correction from the mesh for the Fermi surface, which can put λ a fifth or more off.", "These numbers are for spins that are held in order, which can itself make directions differ. If the real crystal orders only below 300 K, or not at all, then at 300 K its current isn't polarised, and any disordered moments may scatter more than the phonons do.", "It's in PBEsol since we don't run r²SCAN's linear response on magnets.", "The remaining notes are on the crystal's structure and ground state.", "r²SCAN can give a metal moments that are too large, or that the real one lacks, and can choose the wrong order."], "caution": "Some of these results are doubtful; see the notes after them.", "values": {"resistivity_300K_microohm_cm": 26, "resistivity_by_axis_300K_microohm_cm": {"a": 18, "c": 1200}, "current_weighted_mean_free_path_300K_nm": 12, "currents_spin_polarisation_towards_the_majority_percent": -14, "largest_size_of_that_polarisation_along_any_direction_percent": 43, "carriers_by_spin": {"majority": {"plasma_energy_eV": 2.7, "states_at_fermi_level_per_eV_per_atom": 0.18, "electron_phonon_coupling_lambda": 0.37, "transport_electron_phonon_coupling": 0.43}, "minority": {"plasma_energy_eV": 1.8, "states_at_fermi_level_per_eV_per_atom": 0.1, "electron_phonon_coupling_lambda": 0.15, "transport_electron_phonon_coupling": 0.14}}}, "measured": ["The measured Curie temperature is 44 K, from Arrott plots of the magnetisation, on a powder (Sugawara et al., arXiv:0909.5641, 2009).", "Another published value of the Curie temperature is 33.2 K, by muon spin spectroscopy, on a powder (Prando et al., arXiv:1212.5087, 2012).", "Measured: resistivity 250 μΩ cm (polycrystal, 60% dense, 300 K, four-probe)."], "structure": {"origin_choice": 2, "cell": {"a": 3.942, "c": 8.415}, "sites": [["La", "2c", 0.25, 0.25, 0.3481], ["Co", "2a", 0.75, 0.25, 0], ["P", "2c", 0.25, 0.25, 0.8775], ["O", "2b", 0.75, 0.25, 0.5]], "relaxed_in": "r²SCAN", "starting_structure": "a calculated one from the Materials Project"}, "ground_state": {"method": "r²SCAN", "program": "dft", "energy_above_hull_meV_per_atom": 0, "magnetic_order": "ferromagnetic", "kind_of_order_is_decided_in_this_method": false}, "notes_on_the_results": {"notes": ["The values aren't for the structure given, but for the one to which it relaxes again in PBEsol, where its volume is 3.2% smaller. The moments within its atoms' spheres are 19% below the ground state's, and its net moment is 0.52 μB per formula unit, against the ground state's 0.58.", "The current is shared between the spins by Ziman's formula, as if only phonons scattered, and no collision flipped a spin. Its polarisation is then −14% in the mean over directions, and runs from −43% to −14% with the direction.", "Any mean free path isn't scaled to the converged plasma energies, and its convergence wasn't checked. With an eighth of the points on the mesh for the Fermi surface, the resistivity differs by up to 3%. For a spin that carries much of the current, the density of states on the mesh for the Fermi surface is 5% below the converged one, so λ is probably about as much too low. The phonons' own mesh wasn't refined. At q = (0, 0, 0.5), q = (0.5, 0, 0.5) and q = (0.5, 0.5, 0.5) in the reciprocal axes of the cell that is given, where a distortion would double the primitive cell, the phonons are merely interpolated, so an instability there could be missed.", "The remaining notes are on the crystal's structure and ground state.", "The magnetic order is undecided, since the lowest states are too close to rank with confidence."]}, "run_times": {"this_property": ["PBEsol single point, 2 runs (8 atoms, spin-polarised): 7 s (64 k-points) and 14 s (648 k-points) on 4 vCPUs (AMD EPYC).", "PBEsol relaxation (8 atoms, 294 k-points, spin-polarised, 6 steps): 15 s on 4 vCPUs (AMD EPYC).", "PBEsol DFPT electron–phonon coupling with its ground state and Boltzmann resistivity (8 atoms, 1,000 k-points, 8-point q-mesh, 4,096-point fine k- and q-mesh, spin-polarised): 20 min on 60 vCPUs (Intel Xeon).", "Together these used 20 vCPU-hours."]}}